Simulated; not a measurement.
{"formula": "AgNi(O2)2", "space_group": "P-1", "property": "magnetic ground state among collinear orders", "method": {"name": "r²SCAN+U (U = 2.4 eV on Ni)", "program": "dft", "known_error": "On oxides and halides with a U in our tests, it told rightly whether a magnet has a net moment or is an antiferromagnet in 158 of 184, missed measured ordered moments by 0.3 μB on average, and gave an order to 10 of 11 that really have none. Its competing phases and elements may have used any of our builds. Put on one zero, their energies agreed within 0.13 meV per atom in nine of ten, but about one magnetic run in fifty ended in another state."}, "notes": ["The moments are spins alone, and a site's is that within a sphere whose radius is about 0.4 of its atom's shortest bond.", "A label such as O2 counts that element's sites, in the structure's order."], "caution": "Some of these results are doubtful; see the notes after them.", "structure": {"cell": {"a": 4.973, "b": 4.996, "c": 5.866, "alpha": 74.03, "beta": 67.68, "gamma": 89.39}, "sites": [["Ag", "2i", 0.0975, 0.3727, 0.2441], ["Ni", "2i", 0.4054, 0.1205, 0.7474], ["O", "2i", 0.0221, 0.2178, 0.7178], ["O", "2i", 0.2326, 0.9809, 0.1492], ["O", "2i", 0.3702, 0.7521, 0.6484], ["O", "2i", 0.4709, 0.5102, 0.7756]], "relaxed_in": "r²SCAN+U (U = 2.4 eV on Ni)", "starting_structure": "a calculated one from the Alexandria database"}, "values": {"magnetic_order": "antiferromagnetic", "kind_of_order_is_decided_in_this_method": true, "net_moment_μB_per_formula_unit": 0.0, "site_moments_μB": {"Ag": [0.13, -0.13], "Ni": [1.62, -1.62], "O2": [0.04, -0.04], "O3": [0.03, -0.03]}, "list_of_orders": [{"order": "the ground state's order (spins opposed in all of the Ni–Ni pairs at 3.23 Å, all at 3.35 Å, all at 3.95 Å and all at 3.97 Å)", "energy_meV_per_magnetic_atom": -33}, {"order": "spins opposed in all of the Ni–Ni pairs at 3.23 Å, all at 3.35 Å, none at 3.95 Å and none at 3.97 Å", "energy_meV_per_magnetic_atom": -26}, {"order": "spins opposed in all of the Ni–Ni pairs at 3.23 Å, all at 3.35 Å, all at 3.95 Å and none at 3.97 Å", "energy_meV_per_magnetic_atom": -24}, {"order": "spins opposed in none of the Ni–Ni pairs at 3.23 Å, all at 3.35 Å, none at 3.95 Å and all at 3.97 Å", "energy_meV_per_magnetic_atom": -22}, {"order": "parallel spins", "energy_meV_per_magnetic_atom": 0}]}, "ground_state": {"method": "r²SCAN+U", "program": "dft", "energy_above_hull_meV_per_atom": 158}, "notes_on_the_results": {"notes": ["By their coarse meshes of k-points, the list's energies can be several meV off.", "Spins are opposed in all of the Ni–Ni pairs at 3.25 Å and in all at 3.35 Å. The spins form alternating (001) layers, 2.6 Å apart.", "This is the lowest state found from 33 collinear starts. The list's distances and energies, per Ni, are from rougher runs with fewer k-points, on the structure relaxed from parallel spins. With the two compared states relaxed and with the full k-points, this state lies 34 meV per Ni below parallel spins. The list leaves out further states, from −21 up.", "The electrons with a U may settle in several states, and this is the lowest that a search found in this cell.", "The crystal comes out as a metal with its U, which suits insulators: a U favours moments, and an order of charges or orbitals that would open a gap can be missed."]}}